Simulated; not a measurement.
{"formula": "GaSb", "space_group": "F-43m", "property": "refractive index and optical absorption", "method": {"name": "r²SCAN+rVV10 by independent particles, moved to HSE06's gap, without excitons, local fields, phonons or spin–orbit coupling", "program": "dft", "known_error": "In our tests on 54 crystals with direct gaps over 1.2 eV, it missed the refractive index measured below the gap by 3% on average, while Abbe numbers were about a quarter too high, and absorption near the edge was often only half the measured."}, "notes": ["The remaining notes are on the crystal's structure and ground state.", "Without spin–orbit coupling, a narrow gap in r²SCAN+rVV10 of a compound of Sb, Te, Hg or Tl can be too wide as well as too narrow.", "With spin–orbit coupling a gap in r²SCAN+rVV10 is usually too narrow, so it needn't be nearer the real one than the gap without."], "caution": "Some of these results are doubtful; see the notes after them.", "structure": {"cell": {"a": 6.104}, "sites": [["Ga", "4a", 0, 0, 0], ["Sb", "4c", 0.25, 0.25, 0.25]], "relaxed_in": "r²SCAN+rVV10", "starting_structure": "a calculated one from the Materials Project"}, "values": {"refractive_index_at_long_wavelengths": 3.7, "electronic_permittivity": 13.7, "refractive_index_at_589_nm": 5.01, "abbe_number": null, "onset_of_direct_absorption_at_1_per_μm_eV": 0.94, "onset_above_band_gap_eV": 0.06, "onset_of_direct_absorption_at_10_per_μm_eV": 1.98, "direct_absorption_at_589_nm_per_μm": 14, "efficiency_of_an_ideal_solar_cell_0.5_μm_thick_by_direct_absorption_percent": 26.1}, "measured": ["The measured electronic permittivity is 14.44, at 300 K (quoted by Skelton et al., arXiv:2005.00277, 2020).", "Measured: electronic permittivity 14.44 (zincblende, 4 K, infrared reflectivity).", "Measured: electronic permittivity 14.44 (300 K, reflectance and oscillator fit).", "Measured: refractive index 3.84 (at 10000 nm).", "Measured: refractive index 3.92 (at band gap photon energy).", "Measured: refractive index 3.843 (at 10000 nm, 300 K, reflectance and transmission)."], "ground_state": {"method": "r²SCAN+rVV10", "program": "dft", "energy_above_hull_meV_per_atom": 0, "magnetic_order": "none"}, "notes_on_the_results": {"notes": ["Every transition is moved up by 0.36 eV, which makes the least direct gap 0.87 eV, as in HSE06. That is also its band gap.", "The transition across r²SCAN+rVV10's least direct gap, at Γ, is allowed: its Kane energy 2|p|²/m is 19 eV, as a mean over polarisations. That is summed over the 3 transitions within about 0.03 eV of the lowest.", "Up to 8 eV, the mean ε₂, smoothed, has peaks of 18 at 2.4 eV and 32 at 4.3 eV.", "Light of 589 nm lies above the direct gap, so the index there is the real part of a complex one, which we haven't tested and which can change fast with the wavelength. The index doesn't rise from 656 nm to 486, where it is 4.52 and 4.05, so it has no Abbe number.", "Sunlight (AM1.5G) offers 52.1 mA/cm² above the band gap of 0.87 eV, of which a film 500 nm thick on a mirror, with no reflection at its front, absorbs 48.3. With only the radiative loss of a perfect absorber with that gap, a film's efficiency would be 26.1%.", "Spin–orbit coupling, which is left out, narrows the least direct gap by 0.24 eV, and may move the onsets by as much.", "The onsets share the error of HSE06's gap. In our tests on 27 semiconductors to which it gave under 1 eV, HSE06 missed the measured gap by 0.2 eV on average."]}, "run_times": {"this_property": ["HSE06 single point with band energies (2 atoms, 7×7×7 k-mesh, bands at 3 k-points): 57 s on 16 vCPUs (Intel Xeon).", "r²SCAN+rVV10 single point with independent-particle optics, 2 runs (2 atoms, 8×8×8 k-mesh): 5 s (1 k-point for the optics, 5 empty bands) and 10 s (11 empty bands) on 4 vCPUs (Intel Xeon).", "Together these used 16 vCPU-minutes."]}}